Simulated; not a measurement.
{"formula": "Sc8Al", "space_group": "I4/mmm", "property": "a calculation that gave no result", "of": {"calculation": "magnetocrystalline anisotropy", "settings": {"functional": "r2SCAN", "self-consistent": false}}, "method": {"name": "magnetocrystalline anisotropy, for the crystal as relaxed in r²SCAN", "program": "dft"}, "notes": ["The remaining notes are on the crystal's structure and ground state.", "r²SCAN can give a metal moments that are too large, or that the real one lacks, and can choose the wrong order."], "caution": "The crystal's structure or ground state is in some doubt; see the notes after the results.", "structure": {"cell": {"a": 9.778, "c": 4.48}, "sites": [["Sc", "8h", 0.3423, 0.3423, 0], ["Sc", "8i", 0.3267, 0, 0], ["Al", "2a", 0, 0, 0]], "relaxed_in": "r²SCAN", "starting_structure": "a calculated one from the Alexandria database"}, "ground_state": {"method": "r²SCAN", "program": "dft", "energy_above_hull_meV_per_atom": 79, "magnetic_order": "antiferromagnetic", "kind_of_order_is_decided_in_this_method": false}, "notes_on_the_results": {"notes": ["The anisotropy is not settled, since the spins' response to spin–orbit coupling could not be solved.", "The remaining notes are on the crystal's structure and ground state.", "The magnetic order is undecided, since the lowest states are too close to rank with confidence."]}, "run_times": {"this_calculation": ["r²SCAN single point with force-theorem magnetic anisotropy, stopped by an error (18 atoms, 108 k-points, spin-polarised): 63 s on 16 vCPUs (AMD EPYC)."]}}